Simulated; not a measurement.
{"formula": "LaNbO4", "space_group": "P2/c", "property": "refractive index and optical absorption", "method": {"name": "r²SCAN by independent particles, moved to HSE06's gap, without excitons, local fields, phonons or spin–orbit coupling", "program": "dft", "known_error": "In our tests on 54 crystals with direct gaps over 1.2 eV, it missed the refractive index measured below the gap by 3% on average, while Abbe numbers were about a quarter too high, and absorption near the edge was often only half the measured."}, "notes": ["r²SCAN misplaces the f levels of La, so the transitions from or to them are unreliable.", "The onsets share the error of HSE06's gap. In our tests on 35 oxides of early transition metals to which it gave over 4 eV, HSE06's gap was always wider than the measured one, mostly an edge of absorption, by 1.0 eV on average.", "The remaining notes are on the crystal's structure and ground state.", "In a wide-gap oxide of Ti, V, Nb, Ta, Mo or W, the gap in r²SCAN is typically 0 to 15% below the measured edge of absorption, by our tests."], "caution": "The crystal's structure or ground state is in some doubt; see the notes after the results.", "structure": {"cell": {"a": 5.299, "b": 5.711, "c": 5.496, "beta": 95.76}, "sites": [["La", "2e", 0, 0.2396, 0.25], ["Nb", "2f", 0.5, 0.69, 0.25], ["O", "4g", 0.2627, 0.0981, 0.6105], ["O", "4g", 0.275, 0.4393, 0.9834]], "relaxed_in": "r²SCAN", "starting_structure": "a calculated one from the Alexandria database"}, "values": {"refractive_index_at_long_wavelengths": 2.09, "electronic_permittivity": 4.39, "refractive_index_at_589_nm": 2.14, "refractive_index_at_589_nm_by_polarisation": {"at 13° from c": 2.08, "along b": 2.11, "at 18° from a": 2.23}, "birefringence_at_long_wavelengths": 0.133, "birefringence_at_589_nm": 0.147, "abbe_number": 35, "onset_of_direct_absorption_at_1_per_μm_eV": 5.35, "onset_above_band_gap_eV": 0.4, "onset_of_direct_absorption_at_10_per_μm_eV": 5.67, "direct_absorption_at_589_nm_per_μm": 0, "efficiency_of_an_ideal_solar_cell_0.5_μm_thick_by_direct_absorption_percent": 0.0}, "measured": ["Measured on LaNbO4 (fergusonite, C2/c): refractive index 2.187 (single crystal, greatest principal value).", "Measured on LaNbO4 (C2/c): refractive index 2.105 (at 589 nm, middle principal value).", "Measured on LaNbO4 (fergusonite, C2/c): refractive index 2.077 (single crystal, least principal value)."], "ground_state": {"method": "r²SCAN", "program": "dft", "energy_above_hull_meV_per_atom": 7, "magnetic_order": "none"}, "notes_on_the_results": {"notes": ["Every transition is moved up by 1.17 eV, which makes the least direct gap 5.23 eV, as in HSE06. The band gap in HSE06 is 4.94 eV, and without phonons nothing is absorbed between the two.", "The transition across r²SCAN's least direct gap, at Γ, is weak: its Kane energy 2|p|²/m is 0.03 eV, as a mean over polarisations. The first transition at that point whose mean Kane energy is 1 eV or more lies 1.13 eV higher.", "Some polarisation reaches 1 per μm at 5.33 eV, and at 5.42 eV all of them do, a spread of 0.09 eV. The first polarisation lies along b and the last nearly perpendicular to the ab plane, 90° apart.", "Up to 12 eV, the mean ε₂, smoothed, has peaks of 5.7 at 6.4 eV and 5.9 at 10.0 eV.", "The remaining notes are on the crystal's structure and ground state.", "The crystal lies 7 meV per atom above another structure of this formula, a measured one (COD 1525401) in space group C2/c."]}, "run_times": {"this_property": ["HSE06 single point with band energies (12 atoms, 36 k-points, bands at 9 k-points): 16 s on 16 vCPUs (AMD EPYC).", "r²SCAN single point with independent-particle optics, 2 runs (12 atoms, 96 k-points): 10 s (1 k-point for the optics, 56 empty bands) and 2.4 min (71 empty bands) on 4 vCPUs (AMD EPYC).", "Together these used 14 vCPU-minutes."]}}